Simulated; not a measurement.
{"material": "amorphous SiO₂/largely crystalline HfO₂ with an oxide layer of Ba, at 10.9×10¹⁴ cations/cm²", "family": "thinner and thicker dipole layers between amorphous silica and largely crystalline hafnia", "design": {"dopant": "Ba", "codopant": null, "share": 50, "cations": 12}, "added_cations_1e14_per_cm2": {"Ba": 10.88}, "method": "Learned potentials made this structure. NEP89 quenched the two films, and PET-MAD relaxed them, and then, with every mass set to 25 u, melted the middle of the stack at 5000 K, held it at 3200 K for 4.5 ps, cooled it to 1400 K in 9 ps and then to 100 K, and relaxed it. r²SCAN at 500 eV (PAW, Γ point, dipole correction) then relaxed it for up to 12 steps, towards 0.12 eV/Å. Atoms tagged 0 stayed where the potentials put them, and those tagged 2 moved as one body. The undoped stacks' and crystalline oxides' values were calculated beforehand in the DFT code, with the same PAW files. A threshold shift is the vacuum step of a blank, which is the same stack with a layer of HfO₂, less this stack's. The blank's layer has as many cations as this one. What HSE06 adds to the blank is taken from a blank with eight. No cell was tested for whether bonds still join the silica to the hafnia.", "check_against_measurements": "At this dose the method failed its check. With La, Al and Y, mean shifts from the blank were 0.37 V off, where predicting no shift gives 0.29, though the three came out in the measured order. From the stack with no layer, which wasn't the check's zero, they were 0.20 V off. The measured values were interpolated or scaled from other doses, and the other elements and quantities are unchecked at this one. No measured shift was compared for Ba.", "limits": "There is no silicon channel, gate metal or fixed charge, and the layer was put at the interface by hand. The potentials have no explicit long-range electrostatics. PET-MAD's energies favour large dipoles more than r²SCAN's do, so it probably exaggerates differences between layers. The slab's free faces can set its gap. The melt's height is fixed by an assumed volume for each oxide, which the added thickness mostly repeats.", "note": "This is one small glass. Its step scatters from glass to glass by 0.6 to 1.2 V, depending on the layer, so only the mean of many is a prediction. A state's shares are as the DFT code divides it among the atoms, and another division would give other shares.", "zero_of_the_shifts": "The blank only adds HfO₂ to HfO₂, which should shift nothing, yet its vacuum step lies 0.41 ± 0.05 V from that of the stack with no layer, for an unknown cause. So the zero of these shifts is unsure by about that much, and those from the blank were mostly more negative than the measured ones.", "threshold_shift_of_all_cells_V": {"mean": -1.905, "standard_error": 0.092, "cells": 128, "mean_from_the_stack_with_no_layer": -1.495}, "r2SCAN": {"vacuum_step_hafnia_less_silica_eV": 1.812, "slab_gap_eV": 2.583, "highest_filled_state_shares": {"O": 0.95, "Si": 0.0, "Hf": 0.05, "Ba": 0.0}, "lowest_empty_state_shares": {"O": 0.68, "Si": 0.22, "Hf": 0.0, "Ba": 0.1}, "threshold_shift_V": -3.468, "largest_force_left_eV_per_angstrom": 0.077, "dopants": {"Ba": {"effective_coordination_number": 5.19, "oxygen_bond_angstrom": 2.68, "share_of_its_oxygens_on_Si": 0.44, "share_of_its_oxygens_on_Hf": 0.56}}, "Si_O_Si_bridges": 43, "oxygens_on_one_Si": 10, "O_O_bonds": 0}, "structure_from_the_learned_potentials": {"cell_angstrom": [10.5, 10.5, 31.0], "elements": "O Si O O Si O O O O O O O Si Si O O Si Si O O Si O O O O O O Si Si O Si Si O Si Si Si O Si O O O Si Si O O O O O Si Si O O Si Si O O O O O O Si O O O O Si O O O O Si O O O O Hf O O Hf O O O O O O O Hf O O O O O O Hf O O O O Hf O O O Hf Hf O O Hf Hf O O O O O O O O Hf O Hf O Hf Hf O Hf O Hf O Hf O Hf Hf O Hf O O Hf O Hf Hf O O Hf O Hf Ba Ba O O Ba O Ba O O O O Ba O Ba Ba Ba O Ba O Ba Ba O Ba O", "tags": "111010100010011100000100100111111011000101011111000100100001010010110010122222112211112221212122112212111122211111121222122221212111212122211211111111111111111111111111", "positions_angstrom": [[3.281, 6.307, 14.404], [0.647, 7.906, 10.701], [9.189, 10.264, 11.497], [10.174, 3.996, 5.111], [5.049, 0.24, 11.015], [6.128, 1.006, 5.588], [7.729, 1.811, 12.274], [4.032, 7.667, 8.212], [0.287, 7.834, 7.426], [8.171, 8.088, 7.776], [4.342, 0.631, 12.376], [9.475, 1.37, 5.502], [5.433, 10.312, 6.483], [3.143, 3.883, 9.366], [10.091, 8.658, 9.708], [0.875, 0.709, 12.48], [9.619, 8.668, 8.176], [2.504, 10.096, 6.744], [2.319, 4.42, 5.489], [2.261, 8.677, 5.942], [0.765, 8.012, 5.882], [7.133, 7.074, 9.899], [1.303, 0.606, 6.372], [10.314, 9.224, 5.271], [7.445, 7.2, 12.6], [5.412, 8.695, 6.165], [7.575, 3.194, 5.412], [4.432, 5.163, 14.362], [7.175, 6.987, 14.266], [6.717, 4.889, 11.49], [6.693, 6.555, 11.351], [7.845, 0.616, 11.248], [10.228, 4.063, 9.692], [4.936, 7.294, 6.908], [5.043, 4.88, 11.484], [0.743, 4.861, 10.745], [6.409, 2.52, 7.715], [6.594, 1.3, 8.776], [6.242, 6.45, 7.355], [2.504, 2.468, 9.604], [8.523, 5.543, 8.334], [10.321, 10.024, 12.699], [10.264, 0.127, 6.156], [7.97, 1.107, 9.629], [5.96, 5.826, 14.347], [4.339, 4.38, 12.84], [0.146, 6.387, 10.917], [5.031, 6.565, 11.457], [9.132, 2.937, 5.819], [0.816, 5.0, 5.743], [6.099, 10.469, 7.966], [2.148, 7.974, 10.11], [6.217, 2.586, 6.09], [9.75, 4.507, 8.208], [0.69, 4.178, 12.17], [9.269, 3.171, 7.423], [0.504, 5.069, 7.341], [4.152, 6.164, 6.031], [0.719, 6.55, 5.178], [4.277, 9.466, 10.286], [3.755, 4.588, 6.262], [2.161, 5.046, 10.007], [2.544, 9.824, 8.336], [3.454, 4.271, 7.826], [0.609, 8.605, 12.156], [7.463, 6.754, 8.348], [4.545, 4.143, 10.177], [6.553, 10.106, 11.386], [3.888, 0.28, 6.342], [4.923, 3.544, 5.763], [3.314, 8.699, 9.251], [9.679, 10.195, 7.618], [1.566, 0.834, 21.397], [2.678, 2.458, 23.869], [10.452, 2.449, 24.064], [4.082, 7.699, 24.359], [2.71, 0.7, 25.82], [7.962, 0.701, 25.821], [10.419, 4.12, 19.539], [1.237, 7.44, 21.901], [10.446, 5.946, 24.068], [7.956, 4.2, 25.835], [8.994, 5.601, 20.058], [9.203, 4.222, 22.286], [6.72, 4.008, 21.668], [9.052, 7.463, 21.972], [9.329, 4.196, 24.36], [2.706, 4.198, 25.83], [0.271, 0.694, 25.879], [3.729, 5.855, 20.126], [2.669, 5.943, 23.872], [0.654, 9.21, 20.206], [7.919, 5.944, 23.874], [7.921, 5.764, 21.762], [7.929, 2.46, 23.874], [10.453, 9.444, 24.06], [5.974, 9.308, 20.642], [6.268, 6.373, 20.699], [1.42, 2.448, 25.452], [7.959, 7.697, 25.825], [3.786, 7.629, 22.136], [5.517, 7.704, 25.889], [4.791, 7.759, 20.314], [10.213, 2.891, 16.517], [6.586, 8.357, 14.839], [1.38, 3.957, 21.246], [4.082, 4.2, 24.359], [6.671, 2.452, 25.456], [5.198, 9.448, 24.068], [9.251, 4.168, 17.781], [9.204, 0.903, 22.329], [0.583, 3.823, 15.024], [6.75, 1.457, 20.658], [3.812, 4.29, 22.261], [9.272, 2.551, 20.016], [0.267, 7.697, 25.884], [5.131, 4.348, 20.546], [5.522, 0.7, 25.882], [9.334, 7.695, 24.356], [5.515, 4.2, 25.888], [10.325, 7.355, 20.242], [4.088, 0.702, 24.356], [2.707, 7.697, 25.827], [6.666, 5.949, 25.46], [5.203, 2.453, 24.067], [8.215, 2.487, 21.728], [5.195, 5.952, 24.073], [2.096, 9.337, 21.693], [2.676, 9.447, 23.871], [2.371, 5.806, 21.647], [5.268, 9.63, 17.292], [1.186, 3.306, 18.177], [1.419, 9.444, 25.452], [3.409, 9.418, 20.2], [7.928, 9.447, 23.872], [2.597, 2.437, 21.815], [0.265, 4.196, 25.886], [9.339, 0.696, 24.354], [6.669, 9.449, 25.454], [4.7, 0.586, 18.49], [3.969, 2.554, 20.298], [1.415, 5.944, 25.456], [4.0, 0.748, 22.265], [4.977, 0.553, 20.523], [8.6, 3.807, 13.466], [7.508, 6.179, 17.934], [5.431, 1.411, 9.934], [4.317, 9.986, 15.649], [7.177, 2.314, 18.068], [0.19, 1.002, 16.853], [8.399, 9.748, 20.807], [1.11, 5.949, 19.672], [9.646, 9.698, 14.082], [9.186, 7.985, 18.723], [5.078, 7.842, 18.238], [1.825, 0.722, 18.702], [5.648, 4.287, 18.654], [3.208, 4.877, 17.66], [0.479, 1.237, 9.842], [4.153, 8.632, 13.576], [8.441, 2.463, 15.594], [6.828, 0.535, 14.448], [4.199, 3.997, 15.407], [9.362, 9.405, 16.571], [0.646, 6.16, 14.054], [7.054, 10.349, 17.004], [2.468, 2.381, 13.546], [8.519, 6.384, 14.898]]}, "structure_after_r2SCAN": {"cell_angstrom": [10.5, 10.5, 31.0], "elements": "O Si O O Si O O O O O O O Si Si O O Si Si O O Si O O O O O O Si Si O Si Si O Si Si Si O Si O O O Si Si O O O O O Si Si O O Si Si O O O O O O Si O O O O Si O O O O Si O O O O Hf O O Hf O O O O O O O Hf O O O O O O Hf O O O O Hf O O O Hf Hf O O Hf Hf O O O O O O O O Hf O Hf O Hf Hf O Hf O Hf O Hf O Hf Hf O Hf O O Hf O Hf Hf O O Hf O Hf Ba Ba O O Ba O Ba O O O O Ba O Ba Ba Ba O Ba O Ba Ba O Ba O", "tags": "111010100010011100000100100111111011000101011111000100100001010010110010122222112211112221212122112212111122211111121222122221212111212122211211111111111111111111111111", "positions_angstrom": [[3.351, 6.289, 14.403], [0.635, 7.896, 10.72], [9.2, 10.292, 11.443], [10.174, 3.996, 5.111], [5.052, 0.234, 11.001], [6.128, 1.006, 5.588], [7.718, 1.836, 12.213], [4.032, 7.667, 8.212], [0.287, 7.834, 7.426], [8.171, 8.088, 7.776], [4.319, 0.611, 12.345], [9.475, 1.37, 5.502], [5.433, 10.312, 6.483], [3.17, 3.845, 9.36], [10.074, 8.616, 9.708], [0.873, 0.685, 12.488], [9.619, 8.668, 8.176], [2.504, 10.096, 6.744], [2.319, 4.42, 5.489], [2.261, 8.677, 5.942], [0.765, 8.012, 5.882], [7.104, 7.088, 9.877], [1.303, 0.606, 6.372], [10.314, 9.224, 5.271], [7.346, 7.284, 12.552], [5.412, 8.695, 6.165], [7.575, 3.194, 5.412], [4.474, 5.118, 14.334], [7.192, 6.962, 14.219], [6.716, 4.909, 11.456], [6.641, 6.57, 11.322], [7.843, 0.628, 11.215], [10.244, 4.066, 9.68], [4.936, 7.294, 6.908], [5.043, 4.848, 11.456], [0.772, 4.83, 10.752], [6.409, 2.52, 7.715], [6.594, 1.3, 8.776], [6.242, 6.45, 7.355], [2.546, 2.419, 9.532], [8.523, 5.543, 8.334], [10.282, 10.032, 12.692], [10.264, 0.127, 6.156], [7.98, 1.115, 9.593], [6.014, 5.752, 14.273], [4.34, 4.346, 12.806], [0.194, 6.36, 10.928], [4.98, 6.53, 11.389], [9.132, 2.937, 5.819], [0.816, 5.0, 5.743], [6.099, 10.469, 7.966], [2.137, 7.986, 10.12], [6.217, 2.586, 6.09], [9.75, 4.507, 8.208], [0.714, 4.108, 12.152], [9.269, 3.171, 7.423], [0.504, 5.069, 7.341], [4.152, 6.164, 6.031], [0.719, 6.55, 5.178], [4.296, 9.456, 10.257], [3.755, 4.588, 6.262], [2.192, 4.999, 10.015], [2.544, 9.824, 8.336], [3.454, 4.271, 7.826], [0.553, 8.595, 12.168], [7.463, 6.754, 8.348], [4.581, 4.094, 10.143], [6.562, 10.108, 11.341], [3.888, 0.28, 6.342], [4.923, 3.544, 5.763], [3.307, 8.696, 9.255], [9.679, 10.195, 7.618], [1.463, 0.872, 21.308], [2.56, 2.512, 23.761], [10.334, 2.504, 23.955], [3.964, 7.754, 24.251], [2.592, 0.755, 25.712], [7.844, 0.756, 25.712], [10.3, 4.179, 19.47], [1.119, 7.481, 21.792], [10.328, 6.001, 23.96], [7.838, 4.255, 25.726], [8.88, 5.648, 19.955], [9.091, 4.276, 22.16], [6.607, 4.069, 21.558], [8.943, 7.507, 21.871], [9.211, 4.251, 24.251], [2.588, 4.253, 25.721], [0.153, 0.749, 25.77], [3.61, 5.902, 20.019], [2.551, 5.998, 23.764], [0.558, 9.249, 20.08], [7.801, 5.998, 23.765], [7.802, 5.818, 21.671], [7.81, 2.514, 23.765], [10.334, 9.499, 23.952], [5.868, 9.363, 20.39], [6.152, 6.435, 20.583], [1.302, 2.503, 25.343], [7.84, 7.752, 25.716], [3.664, 7.69, 22.01], [5.399, 7.758, 25.781], [4.659, 7.813, 20.193], [10.19, 2.914, 16.484], [6.589, 8.278, 14.882], [1.273, 4.014, 21.134], [3.964, 4.255, 24.25], [6.552, 2.507, 25.348], [5.08, 9.503, 23.959], [9.157, 4.21, 17.676], [9.093, 0.966, 22.214], [0.629, 3.822, 15.008], [6.632, 1.513, 20.559], [3.7, 4.34, 22.147], [9.146, 2.597, 19.891], [0.149, 7.752, 25.776], [5.013, 4.4, 20.461], [5.404, 0.755, 25.773], [9.216, 7.75, 24.248], [5.397, 4.255, 25.779], [10.221, 7.399, 20.148], [3.97, 0.757, 24.247], [2.588, 7.752, 25.718], [6.548, 6.004, 25.351], [5.085, 2.508, 23.958], [8.101, 2.538, 21.63], [5.077, 6.006, 23.964], [1.992, 9.374, 21.605], [2.558, 9.502, 23.762], [2.264, 5.858, 21.566], [5.216, 9.676, 17.246], [1.084, 3.338, 18.102], [1.3, 9.499, 25.343], [3.298, 9.484, 20.098], [7.81, 9.502, 23.763], [2.484, 2.48, 21.721], [0.146, 4.25, 25.777], [9.221, 0.751, 24.245], [6.55, 9.504, 25.345], [4.606, 0.667, 18.355], [3.838, 2.602, 20.176], [1.296, 5.999, 25.347], [3.911, 0.816, 22.147], [4.869, 0.616, 20.404], [8.607, 3.823, 13.452], [7.359, 6.225, 17.903], [5.428, 1.408, 9.92], [4.35, 10.074, 15.549], [7.102, 2.364, 18.012], [0.191, 1.021, 16.729], [8.269, 9.767, 20.78], [0.994, 6.002, 19.517], [9.518, 9.758, 14.035], [9.048, 8.025, 18.643], [4.894, 7.863, 18.102], [1.766, 0.774, 18.663], [5.534, 4.324, 18.564], [3.108, 4.908, 17.62], [0.506, 1.264, 9.928], [4.223, 8.625, 13.602], [8.429, 2.466, 15.502], [6.957, 0.502, 14.46], [4.23, 3.938, 15.359], [9.374, 9.407, 16.601], [0.724, 6.095, 14.062], [7.031, 10.34, 16.999], [2.524, 2.271, 13.735], [8.584, 6.359, 14.724]]}, "run_times": ["melt and quench of 2 cells with the learned potential PET-MAD, 64 runs (168 atoms): 2,013 to 5,289 s each on 4 vCPUs (AMD EPYC, Intel Xeon).", "r²SCAN relaxation, 127 runs (168 atoms): 137 to 1,746 s each on 16 vCPUs (AMD EPYC, Intel Xeon).", "HSE06 single point, 4 runs (168 atoms): 495 to 1,125 s each on 16 vCPUs (AMD EPYC, Intel Xeon).", "r²SCAN relaxation (168 atoms): 643 s on 16 vCPUs (AMD EPYC)."]}